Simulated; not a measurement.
{"formula": "Ba2Gd2Si4O13", "space_group": "C2/c", "property": "orbital make-up of the electronic states", "method": {"name": "r²SCAN, with Löwdin's projections of the states", "program": "our DFT code", "known_error": "In our tests on 61 crystals, our DFT code and VASP agreed within 0.05 eV on a centre and 1 point on a share nine times in ten, but another choice of orbitals often changes a share by 10 to 60% of itself, and typically moves a centre by 0.1 eV, or by 0.3 for an early metal's d and 0.7 for a metal's p."}, "notes": ["Our DFT code projects the states on free atoms' orbitals, made orthogonal by Löwdin's method, and our own script averages over energy, so counts and shares are approximate.", "A shell's centre is the mean energy of the middle 80% of its filled states, over all its element's atoms, and its marks are the means around their 10% and 90% points. Its count includes its share of the bonds, so a formally empty shell has one too.", "What a shell has below the lowest energy that is counted, as in the 2s bands of N, O and F, is left out, so its count can be short.", "r²SCAN puts Gd's filled 4f states about 3 eV too high, and its empty ones too low.", "Energies are from the valence-band top, and states are counted down to −12 eV, or −17 for Ba 5p. A shell may have gaps between its marks, so its centre is a mean and needn't be a level. Weight in a distant band can pull a mark far out, and the centre too.", "The shares of the highest filled and the lowest empty state are means over any states that are degenerate with them. Those within 0.3 eV can differ, since a flatter band nearby can outweigh that state.", "The rest of the states lies in shells that aren't named, such as most elements' outer s, or in no orbital, as between the atoms. Most metals' empty p shells aren't projected on, so their neighbours' counts and shares take in part of that weight.", "The empty d shell of Ba is projected on for the shares, and not for the counts.", "The d shells of Ba and Gd are wide enough to take in part of the neighbours' states, so their weight in the filled states can be too high.", "These states are calculated without spin–orbit coupling, which would split Ba 5p and Gd 4f.", "The remaining notes are on the crystal's structure and ground state.", "The gap in r²SCAN is typically 20 to 30% too narrow, by our tests.", "r²SCAN can choose the wrong magnetic order, or give one to a crystal that really has none."], "caution": "The crystal's structure or ground state is in some doubt; see the notes after the results.", "structure": {"cell": {"a": 12.919, "b": 5.228, "c": 17.552, "beta": 104.08}, "sites": [["Ba", "8f", 0.1627, 0.0036, 0.3331], ["Gd", "8f", 0.1144, 0.0108, 0.5845], ["Si", "8f", 0.0623, 0.4541, 0.1836], ["Si", "8f", 0.1186, 0.4667, 0.9566], ["O", "4e", 0, 0.3549, 0.25], ["O", "8f", 0.0188, 0.3566, 0.4004], ["O", "8f", 0.071, 0.178, 0.9622], ["O", "8f", 0.0813, 0.2445, 0.6892], ["O", "8f", 0.1572, 0.4006, 0.5411], ["O", "8f", 0.1647, 0.2727, 0.1932], ["O", "8f", 0.2063, 0.4579, 0.9043]], "relaxed_in": "r²SCAN", "starting_structure": "a measured one from the Crystallography Open Database"}, "values": {"filled_shells": {"Ba 5p": {"electrons_per_atom": 5.9, "centre_eV": -10.18, "lower_mark_eV": -10.3, "upper_mark_eV": -9.1}, "Gd 5d": {"electrons_per_atom": 1.2, "centre_eV": -2.71, "lower_mark_eV": -5.0, "upper_mark_eV": -1.0}, "Gd 4f": {"electrons_per_atom": 7.1, "centre_eV": -2.08, "lower_mark_eV": -2.4, "upper_mark_eV": -1.4}, "Si 3p": {"electrons_per_atom": 0.9, "centre_eV": -4.03, "lower_mark_eV": -6.8, "upper_mark_eV": -1.8}, "O 2p": {"electrons_per_atom": 5.1, "centre_eV": -2.29, "lower_mark_eV": -5.3, "upper_mark_eV": -0.6}}, "shares_within_0.3_eV_of_the_valence_band_top_percent": {"O 2p": 94, "Gd 4f": 2, "Ba 5d": 1, "Gd 5d": 1, "the rest": 2}, "shares_within_0.3_eV_of_the_conduction_band_bottom_percent": {"Gd 4f": 97, "O 2p": 1, "Gd 5d": 1, "the rest": 1}, "shares_of_the_highest_filled_state_percent": {"O 2p": 96, "Ba 5d": 1, "Gd 4f": 1, "the rest": 2}, "shares_of_the_lowest_empty_state_percent": {"Gd 4f": 96, "Ba 5d": 2, "the rest": 1}}, "ground_state": {"method": "r²SCAN", "program": "our DFT code", "energy_above_hull_meV_per_atom": 0, "magnetic_order": "antiferromagnetic", "kind_of_order_is_decided_in_this_method": false}, "notes_on_the_results": {"notes": ["The highest energy at which Ba 5p holds most of the states is −10.04 eV, and the next band begins 1.90 eV above that.", "The remaining notes are on the crystal's structure and ground state.", "The magnetic order is undecided, since the lowest states are too close to rank with confidence."]}, "run_times": {"this_property": ["Our DFT code, r²SCAN single point with density of states, 2 runs (42 atoms, 6×6×6 k-mesh, 12×12×12 k-mesh for the density of states, spin-polarised): 36 to 41 min each on 16 vCPUs (AMD EPYC).", "Of these, the runs added for the analysis of the shells (methods run: r²SCAN) used 11 vCPU-hours.", "Of these, the runs added for the analysis of the band edges (methods run: r²SCAN) used 9.5 vCPU-hours.", "A calculation may also rest on runs that weren't added for it."]}}